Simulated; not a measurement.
{"series": "Capture at the levels of Mg_Si–P_Si in 4H-SiC", "what_changes": "the charge", "about": "These values are gathered from the members' own records, and the series may have further members that aren't given here. A pair of members is compared in the methods that have both. The methods disagree on it if two put it in opposite orders, each by more than any stated margin, and it's otherwise too close to tell if one is within that margin. Signs are counted likewise. A percentage is null where the mean size is within the margin. Agreement between methods doesn't show that they're right.", "quantities": [{"quantity": "the level above the valence band, in eV", "methods_and_checks": ["DFT, in supercells of 120 to 224 sites, with the screened hybrid HSE06, r²SCAN with 1/ε∞ of exact exchange (DD-r²SCAN), the middle-range hybrid HISS and plain r²SCAN. Each has its own band edges and its own curves, along the line between the two charges' minima. A small v is a vacancy. HSE06's levels passed their lab check, missing 55 measured ones, mostly in Si, Ge and GaN, by 0.13 eV on average (10% of the gap), while HISS's and r²SCAN's failed it. HSE06's differences within a host missed by 0.14 eV, nearly their own mean size, its only three in oxides were about 0.4 eV too shallow, and no gate oxide or silicon nitride was checked."], "members": [{"member": "(+1/0)", "note": "It lies on the quasi-cubic site of Si and the quasi-cubic site of Si.", "HSE06": 0.33, "DD-r²SCAN": 0.47, "HISS": 0.54, "r²SCAN": 0.08}, {"member": "(0/-1)", "note": "It lies on the quasi-cubic site of Si and the quasi-cubic site of Si. Its own record has further notes.", "HSE06": 0.76, "DD-r²SCAN": 0.92, "HISS": 1.03, "r²SCAN": 0.48}], "agreement": {"margin": 0.03, "all methods": {"on_each_member's_sign": {"agree": 2, "disagree": 0}, "on_each_pair's_order": {"disagree": 0}}, "DD-r²SCAN against HSE06": {"on_each_member's_sign": {"agree": 2, "disagree": 0}, "on_each_pair's_order": {"disagree": 0}, "mean_difference": 0.15, "mean_absolute_difference_as_percent_of_the_mean_size": 27.5, "mean_absolute_difference_in_changes_between_members_as_percent_of_their_mean_size": 4.7}, "HISS against HSE06": {"on_each_member's_sign": {"agree": 2, "disagree": 0}, "on_each_pair's_order": {"disagree": 0}, "mean_difference": 0.24, "mean_absolute_difference_as_percent_of_the_mean_size": 44.0, "mean_absolute_difference_in_changes_between_members_as_percent_of_their_mean_size": 14.0}, "r²SCAN against HSE06": {"on_each_member's_sign": {"agree": 2, "disagree": 0}, "on_each_pair's_order": {"disagree": 0}, "mean_difference": -0.265, "mean_absolute_difference_as_percent_of_the_mean_size": 48.6, "mean_absolute_difference_in_changes_between_members_as_percent_of_their_mean_size": 7.0}}}, {"quantity": "the mean of the two charges' relaxation energies, in eV", "methods_and_checks": ["DFT, in supercells of 120 to 224 sites, with the screened hybrid HSE06, r²SCAN with 1/ε∞ of exact exchange (DD-r²SCAN), the middle-range hybrid HISS and plain r²SCAN. Each has its own band edges and its own curves, along the line between the two charges' minima. A small v is a vacancy. These missed their lab check: 20 in HSE06, mostly in GaN, were too large by 0.17 eV on average (53% of their mean), as an offset and not a factor, though changes within a host were good to 28%."], "members": [{"member": "(+1/0)", "note": "It lies on the quasi-cubic site of Si and the quasi-cubic site of Si.", "HSE06": 0.31, "DD-r²SCAN": 0.33, "HISS": 0.43, "r²SCAN": 0.23}, {"member": "(0/-1)", "note": "It lies on the quasi-cubic site of Si and the quasi-cubic site of Si. Its own record has further notes.", "HSE06": 0.37, "DD-r²SCAN": 0.4, "HISS": 0.48, "r²SCAN": 0.26}], "agreement": {"margin": 0.03, "all methods": {"on_each_member's_sign": {"agree": 2, "disagree": 0}, "on_each_pair's_order": {"agree": 0, "disagree": 0}}, "DD-r²SCAN against HSE06": {"on_each_member's_sign": {"agree": 2, "disagree": 0}, "on_each_pair's_order": {"disagree": 0}, "mean_difference": 0.025, "mean_absolute_difference_as_percent_of_the_mean_size": 7.4, "mean_absolute_difference_in_changes_between_members_as_percent_of_their_mean_size": 16.7}, "HISS against HSE06": {"on_each_member's_sign": {"agree": 2, "disagree": 0}, "on_each_pair's_order": {"disagree": 0}, "mean_difference": 0.115, "mean_absolute_difference_as_percent_of_the_mean_size": 33.8, "mean_absolute_difference_in_changes_between_members_as_percent_of_their_mean_size": 16.7}, "r²SCAN against HSE06": {"on_each_member's_sign": {"agree": 2, "disagree": 0}, "on_each_pair's_order": {"agree": 0, "disagree": 0}, "mean_difference": -0.095, "mean_absolute_difference_as_percent_of_the_mean_size": 27.9, "mean_absolute_difference_in_changes_between_members_as_percent_of_their_mean_size": 50.0}}}, {"quantity": "the classical barrier to capturing a hole, in eV, where the level is in the gap and the curves give one under 2.5", "methods_and_checks": ["DFT, in supercells of 120 to 224 sites, with the screened hybrid HSE06, r²SCAN with 1/ε∞ of exact exchange (DD-r²SCAN), the middle-range hybrid HISS and plain r²SCAN. Each has its own band edges and its own curves, along the line between the two charges' minima. A small v is a vacancy. These missed their lab check: half of 16 in HSE06 were 0.12 to 2.3 eV where the measured activation energy is under 0.09, so a high one doesn't show that the real capture is slow."], "members": [{"member": "(+1/0)", "note": "It lies on the quasi-cubic site of Si and the quasi-cubic site of Si. DD-r²SCAN's and HISS's rest on an extended curve.", "HSE06": 0.0, "DD-r²SCAN": 0.03, "HISS": 0.02, "r²SCAN": 0.02}, {"member": "(0/-1)", "note": "It lies on the quasi-cubic site of Si and the quasi-cubic site of Si. Its own record has further notes. HSE06's is 0.1 to 0.2, by where the extension begins. DD-r²SCAN's, HISS's and r²SCAN's rest on an extended curve."}]}]}